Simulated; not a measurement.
{"formula": "K3Tl3HgBr8", "space_group": "R-3m", "property": "spin–orbit splittings at the band edges", "method": {"name": "r²SCAN with spin–orbit coupling", "program": "dft", "known_error": "In our tests on 11 semiconductors with no atom heavier than tellurium, r²SCAN's split-off energies were typically 5% under the measured ones (in Carrier and Wei, arXiv:cond-mat/0403409), while its gaps are usually too narrow, and its spin splittings have had only one test against measurement (Sakano et al., arXiv:1205.3005)."}, "notes": ["The bands, and so the gap, were made self-consistent with spin–orbit coupling, with no atom moved.", "The crystal has an inversion, which with time reversal keeps every level twofold, so no band's spins are split.", "Coordinates of k are in the reciprocal axes of the conventional cell.", "The remaining notes are on the crystal's structure and ground state.", "Without spin–orbit coupling, the gap in r²SCAN+rVV10 of a halide of Tl or Pb is typically about 10% too narrow."], "values": {"r²SCAN_gap_without_the_coupling_eV": 2.4, "r²SCAN_gap_with_the_coupling_eV": 2.37, "valence_top_at": "zone-boundary point k = (0, 0, 1.5)", "conduction_bottom_at": "Γ", "valence_spin_splitting_meV": 0, "valence_spin_splitting_coefficient_α_eV_Å": 0, "conduction_spin_splitting_meV": 0, "conduction_spin_splitting_coefficient_α_eV_Å": 0}, "structure": {"cell": {"a": 9.161, "c": 22.914}, "sites": [["K", "9d", 0.5, 0, 0.5], ["Tl", "9e", 0.5, 0, 0], ["Hg", "3b", 0, 0, 0.5], ["Br", "6c", 0, 0, 0.2474], ["Br", "18h", 0.1469, 0.8531, 0.5719]], "relaxed_in": "r²SCAN+rVV10", "starting_structure": "a calculated one from the Alexandria database"}, "ground_state": {"method": "r²SCAN+rVV10", "program": "dft", "energy_above_hull_meV_per_atom": 49, "magnetic_order": "none"}, "notes_on_the_results": {"notes": ["Without the coupling, the valence edge at the zone-boundary point k = (0, 0, 1.5) has three levels within 187 meV. With it, the second pair of levels there lies 194 meV lower than the first, and the third 207 meV lower. The closest fit to one threefold level has a split-off energy of 25 meV. That doesn't count as a value, since the fit misses one of the levels by 8.4 meV.", "Without the coupling, the conduction edge isn't a threefold level that lies clear of the other bands, so it gets no split-off energy."]}, "run_times": {"this_property": ["r²SCAN single point, 2 runs (15 atoms): 10 s (16 k-points) and 21 s (4×4×4 k-mesh) on 4 vCPUs (Intel Xeon).", "r²SCAN single point with band energies (15 atoms, 16 k-points, bands at 30 k-points): 7 s on 16 vCPUs (Intel Xeon).", "r²SCAN single point with band energies (15 atoms, 16 k-points, bands at 7 k-points): 14 s on 4 vCPUs (Intel Xeon).", "r²SCAN+SOC single point with band energies (15 atoms, 16 k-points, with a search for the band edges over many further k-points): 13 s on 16 vCPUs (Intel Xeon).", "Together these used 8.3 vCPU-minutes."]}}